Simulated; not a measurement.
{"formula": "BaCaLa2Ni", "space_group": "P4/mmm", "property": "optical response and colour of a metal", "method": {"name": "r²SCAN", "program": "dft", "known_error": "In our tests on 21 metals, its reflectance near 633 nm missed the measured one by 4 percentage points in the median, but by 19 to 28 in copper, TiN and AuAl₂, and in an earlier test by 38 in VN."}, "notes": ["The spectrum is that of independent particles, without local fields or spin–orbit coupling. The free electrons' damping isn't calculated, but taken as 0.1 eV. The transitions between bands are smeared by 0.1 eV, and their lifetimes, which would smooth peaks and dips, are left out.", "A reflectance is a flat surface's at normal incidence, and the colour is that of its mirror reflection in daylight. They and ε are means over polarisations. The film is free-standing and has that mean ε, and the sunlight is AM1.5G. The sphere is far smaller than the wavelength, and a value for a range is a mean over photon energy. The dip is the lowest clear local minimum from 390 to 750 nm, and its place is only rough.", "r²SCAN misplaces the f levels of La, so the transitions from or to them are unreliable.", "The lowest plasmon is taken as the first energy at which ε₁ rises through zero with an ε₂ under 2, or under 5 if that zero is sharp. The strongest peak of energy loss can lie far higher. Over 8 eV ε₁ often grazes zero, so the plasmon can be many eV wide, and another zero could have counted. Its energy hasn't been tested against measurement."], "structure": {"cell": {"a": 5.584, "c": 6.02}, "sites": [["Ba", "1a", 0, 0, 0], ["Ca", "1c", 0.5, 0.5, 0], ["La", "2e", 0, 0.5, 0.5], ["Ni", "1d", 0.5, 0.5, 0.5]], "relaxed_in": "r²SCAN", "starting_structure": "a calculated one from the Alexandria database"}, "values": {"unscreened_plasma_energy_of_free_electrons_eV": 2.53, "least_unscreened_plasma_energy_over_polarisations_eV": 2.2, "polarisation_of_plasmon_and_onset": "across c", "lowest_plasmon_eV": 9.46, "interband_onset_eV": null, "reflectance_percent": {"450 nm": 58, "550 nm": 54, "633 nm": 60, "650 nm": 59}, "permittivity_at_633_nm": {"ε1": -6.0, "ε2": 17}, "dip_in_reflectance": {"wavelength_nm": 720, "reflectance_percent": 56}, "interband_ε2": {"0.5 eV": 60, "0.75 eV": 44, "1 eV": 31, "1.25 eV": 22, "1.5 eV": 20, "2 eV": 16, "3 eV": 7.6, "5 eV": 2.4}, "plasmonic_quality_−ε1/ε2_at_633_nm": 0.34, "colour_CIELAB": {"L*": 80, "a*": 3, "b*": 0, "C*": 3}, "sunlight_absorbed_by_an_opaque_piece_percent": 41, "daylight_through_a_10_nm_film_percent": 31, "width_of_hyperbolic_range_eV": 0.0, "absorption_of_a_small_sphere_in_water_um2_per_um3": {"400 to 700 nm": 25, "700 to 1350 nm": 6.6}, "mean_interband_ε2_from_800_to_2500_nm": 34}, "ground_state": {"method": "r²SCAN", "program": "dft", "energy_above_hull_meV_per_atom": 90, "magnetic_order": "none"}, "notes_on_the_results": {"notes": ["The free electrons' plasma energy is 2.53 eV (2.7 across c and 2.2 along c). The plasmon is given for light polarised across c, where the crystal conducts best. With the transitions between bands, the lowest plasmon lies at 9.46 eV, where that polarisation's ε₁ rises through zero and ε₂, with the free electrons' part, is 0.37. By axis, the lowest plasmons are: none under 8 eV across c and 4.46 eV (a zero at 0.30 eV is too damped) along c.", "For light polarised across c, the ε₂ of the transitions between bands is already over 1 at 0.3 eV, the lowest energy that is looked at, so no onset is given. A clear window, in which it stays under 1 just above the plasmon, is looked for only where the plasmon lies under 5 eV.", "At 633 nm, depending on the polarisation, it reflects 59% across c and 61% along c, a contrast of 3 points by the unrounded values.", "Between 0.5 and 5 eV, a small sphere of it in water absorbs with its most prominent peak at 4.79 eV, where its cross-section for each volume is 145 μm² per μm³ and ε is −2.7 + 2.7i for the polarisation that absorbs most. The sphere's plasmon needs ε₁ near −3.5 and a small ε₂.", "From 5.08 eV to 6.36 eV, ε₁ is negative for one polarisation and positive for another, and that is the widest of several such stretches. But to count as hyperbolic it has to be larger in size than ε₂ in both, and no such range is 0.05 eV wide. Within that stretch it comes nearest at 6.00 eV, where ε is −1.6 + 2.0i across c and 1.0 + 2.8i along c."]}, "run_times": {"this_property": ["r²SCAN single point with independent-particle optics (5 atoms, 320 k-points, 80-point k-mesh for the optics, 121 bands, k·p interpolation between the k-points): 51 s on 4 vCPUs (Intel Xeon)."]}}